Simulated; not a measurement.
{"formula": "C6H9ClN2O6P2", "space_group": "P-1", "property": "Bader charges", "method": {"name": "r²SCAN+rVV10, with Bader's analysis of the density", "program": "our DFT code", "known_error": "In our tests on over 100 crystals, our DFT code's and VASP's mean charges of an element differed by 0.01 e in the median, and by about 0.3 e at most, in perchlorates, where our DFT code's match a calculation with all the electrons."}, "notes": ["Sites are numbered by element in the order of the structure's list, and are given only where an element's atoms differ by 0.05 e or more.", "A Bader charge is not an oxidation state: in a salt it's usually smaller, and in an alloy it also counts how the atoms share the space.", "Our own script averages the atoms' charges, and gives any maximum of the density on a bond between two like atoms of a non-metal or metalloid to those atoms.", "The remaining notes are on the crystal's structure and ground state.", "The gap in r²SCAN+rVV10 is typically 20 to 30% too narrow, by our tests."], "values": {"mean_charges_e": {"C": 0.15, "H": 0.4, "P": 3.66, "O": -1.51, "N": -1.32, "Cl": -0.12}, "charges_of_unlike_sites_e": {"C1": -0.81, "C2": 0.66, "C3": 0.56, "C4": 0.0, "C5": 0.45, "C6": 0.04, "H1": 0.49, "H2": 0.08, "H3": 0.7, "H4": 0.67, "H5": 0.56, "H6": 0.12, "H7": 0.16, "H8": 0.67, "H9": 0.14, "N1": -1.27, "N2": -1.38}, "mean_basin_volumes_Å3": {"C": 9.7, "H": 3.5, "P": 3.5, "O": 17.7, "N": 12.8, "Cl": 26.8}}, "structure": {"cell": {"a": 7.573, "b": 8.508, "c": 8.99, "alpha": 110.61, "beta": 102.37, "gamma": 94.63}, "sites": [["C", "2i", 0.0546, 0.2838, 0.2515], ["C", "2i", 0.1962, 0.9753, 0.4501], ["C", "2i", 0.1935, 0.1284, 0.4228], ["C", "2i", 0.3175, 0.2711, 0.5433], ["C", "2i", 0.4139, 0.11, 0.7071], ["C", "2i", 0.427, 0.2613, 0.6831], ["H", "2i", 0.003, 0.0185, 0.2004], ["H", "2i", 0.0919, 0.3972, 0.366], ["H", "2i", 0.1852, 0.5099, 0.9547], ["H", "2i", 0.2331, 0.9842, 1.0153], ["H", "2i", 0.2867, 0.8639, 0.6173], ["H", "2i", 0.329, 0.3912, 0.5272], ["H", "2i", 0.4888, 0.0922, 0.8148], ["H", "2i", 0.5109, 0.3111, 0.2537], ["H", "2i", 0.4783, 0.628, 0.2261], ["P", "2i", 0.1858, 0.717, 0.8402], ["P", "2i", 0.2142, 0.309, 0.1299], ["O", "2i", 0.1693, 0.4516, 0.0755], ["O", "2i", 0.2057, 0.5456, 0.8561], ["O", "2i", 0.2082, 0.138, -0.0031], ["O", "2i", 0.2403, 0.8601, 0.0146], ["O", "2i", 0.2955, 0.7437, 0.7267], ["O", "2i", 0.4003, 0.3669, 0.2679], ["N", "2i", 0.0709, 0.1321, 0.2896], ["N", "2i", 0.3004, 0.9731, 0.5895], ["Cl", "2i", 0.0689, 0.7867, 0.3115]], "relaxed_in": "r²SCAN+rVV10", "starting_structure": "a measured one from the Crystallography Open Database"}, "ground_state": {"method": "r²SCAN+rVV10", "program": "our DFT code", "energy_above_hull_meV_per_atom": 221, "magnetic_order": "none"}, "notes_on_the_results": {"notes": ["The basins leave out 2% of the cell, where the density is under 0.001 electrons per bohr³."]}, "run_times": {"this_property": ["Our DFT code, r²SCAN+rVV10 single point with Bader charges (52 atoms, 96 k-points): 57 s on 16 vCPUs (Intel Xeon)."]}}